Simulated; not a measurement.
{"formula": "Ba4MnN4", "space_group": "P-1", "property": "refractive index and optical absorption", "method": {"name": "r²SCAN by independent particles, moved to HSE06's gap, without excitons, local fields, phonons or spin–orbit coupling", "program": "dft", "known_error": "We have no test on magnets, and in our tests on 54 other crystals with direct gaps over 1.2 eV, it missed the refractive index measured below the gap by 3% on average."}, "notes": ["HSE06 can hold up moments and open a false gap in a compound that is really a metal, as many with one d electron or a mixed valence are.", "The onsets share the error of HSE06's gap. In our tests on 44 magnetic insulators of 3d metals, HSE06 missed the measured gap, mostly an edge of absorption, by 0.7 eV on average, and was usually too wide.", "The remaining notes are on the crystal's structure and ground state.", "r²SCAN can choose the wrong magnetic order, or give one to a crystal that really has none."], "caution": "Some of these results are doubtful; see the notes after them.", "values": {"refractive_index_at_long_wavelengths": 3.74, "electronic_permittivity": 14.0, "refractive_index_at_589_nm": 2.46, "refractive_index_at_589_nm_by_polarisation": {"at 38° from c": 2.24, "at 17° from a": 2.18, "at 19° from b": 2.93}, "birefringence_at_long_wavelengths": 0.614, "birefringence_at_589_nm": 0.751, "abbe_number": null, "onset_of_direct_absorption_at_1_per_μm_eV": 0.67, "onset_above_band_gap_eV": 0.19, "onset_of_direct_absorption_at_10_per_μm_eV": 0.74, "direct_absorption_at_589_nm_per_μm": 20, "efficiency_of_an_ideal_solar_cell_0.5_μm_thick_by_direct_absorption_percent": 12.6}, "structure": {"cell": {"a": 6.377, "b": 7.14, "c": 9.307, "alpha": 104.04, "beta": 93.63, "gamma": 96.01}, "sites": [["Ba", "2i", 0.2392, 0.4165, 0.4368], ["Ba", "2i", 0.2368, 0.5173, 0.8933], ["Ba", "2i", 0.2506, 0.1109, 0.0833], ["Ba", "2i", 0.2585, 0.0264, 0.6274], ["Mn", "2i", 0.2034, 0.7768, 0.2617], ["N", "2i", 0.0305, 0.694, 0.3832], ["N", "2i", 0.0432, 0.7837, 0.0968], ["N", "2i", 0.3064, 0.0242, 0.3419], ["N", "2i", 0.3998, 0.6209, 0.2186]], "relaxed_in": "r²SCAN", "starting_structure": "a calculated one from the Alexandria database"}, "ground_state": {"method": "r²SCAN", "program": "dft", "energy_above_hull_meV_per_atom": 95, "magnetic_order": "antiferromagnetic", "kind_of_order_is_decided_in_this_method": false}, "notes_on_the_results": {"notes": ["Every transition is moved up by 0.39 eV, which makes the least direct gap 0.67 eV, as in HSE06. The band gap in HSE06 is 0.48 eV, and without phonons nothing is absorbed between the two.", "The transition across r²SCAN's least direct gap is weak: its Kane energy 2|p|²/m is 0.08 eV, as a mean over polarisations. No transition at that point up to 3.0 eV higher has a mean Kane energy of 1 eV. But absorption is strong just above that gap, so the transition across the least direct gap doesn't describe the edge.", "The polarisations' onsets lie close together: their spread, from where one reaches 1 per μm to where all do, is 0.03 eV.", "Up to 8 eV, the mean ε₂, smoothed by 0.1 eV, has peaks of 14 at 0.9 eV and 5.9 at 5.9 eV.", "Light of 589 nm lies above the direct gap, so the index there is the real part of a complex one, which we haven't tested and which can change fast with the wavelength. The mean index rises by 0.1319 from 656 to 486 nm, for an Abbe number of 11.1, which doesn't count, since the crystal absorbs at or near those wavelengths.", "Sunlight (AM1.5G) offers 66.8 mA/cm² above the band gap of 0.48 eV, of which a film 500 nm thick on a mirror, with no reflection at its front, absorbs 61.1 by direct transitions. With only the radiative loss of a perfect absorber with that gap, a film's efficiency would be 12.6%. That is as uncertain as the absorption near the edge.", "The shift exceeds the gap that it corrects, so the strength of the absorption near the edge is uncertain. Where that absorption is strong, the index is uncertain too, even at long wavelengths. In a magnet one shift for all transitions is crude, and those within an ion's own shell, which colour many such crystals, are missing.", "The remaining notes are on the crystal's structure and ground state.", "The magnetic order is undecided, since the lowest states are too close to rank with confidence.", "Calculated moments can open a gap as narrow as this crystal's in one that is really a metal, as r²SCAN's do in TaSe₂, though a real gap may also be wider."]}, "run_times": {"this_property": ["HSE06 single point with band energies, 3 runs (36 atoms, 12 k-points, spin-polarised): from 82 s (bands at 9 k-points) to 3.6 min (bands at 7 k-points) on 32 vCPUs, summing to 6.3 min.", "PBEsol+U single point, 3 runs (36 atoms, 4 k-points, spin-polarised): 11 to 23 s each on 4 vCPUs (AMD EPYC), summing to 50 s.", "PBEsol+U search for the lowest filling of the orbitals (36 atoms, 4 k-points, spin-polarised, light settings): 3.6 min on 4 vCPUs (AMD EPYC).", "PBEsol+U single point (36 atoms, 4 k-points, spin-polarised): 45 s on 4 vCPUs (AMD EPYC).", "r²SCAN single point with independent-particle optics (36 atoms, 64 k-points, 401 bands, k·p interpolation between the k-points, spin-polarised): 4.7 min on 16 vCPUs (AMD EPYC).", "r²SCAN single point with independent-particle optics, with its SCF unconverged (36 atoms, 64 k-points, 1 k-point for the optics, 144 empty bands, spin-polarised): 12 min on 16 vCPUs (AMD EPYC).", "r²SCAN single point with independent-particle optics (36 atoms, 64 k-points, 1 k-point for the optics, 144 empty bands, spin-polarised): 15 min on 32 vCPUs (AMD EPYC).", "Together these used 16 vCPU-hours."]}}